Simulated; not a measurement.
{"formula": "KTlAgCl6", "space_group": "C2", "property": "refractive index and optical absorption", "method": {"name": "r²SCAN+rVV10 by independent particles, moved to HSE06's gap, without excitons, local fields, phonons or spin–orbit coupling", "program": "dft", "known_error": "We have no test on magnets, and in our tests on 54 other crystals with direct gaps over 1.2 eV, it missed the refractive index measured below the gap by 3% on average."}, "notes": ["The onsets share the error of HSE06's gap. We have no test on such magnets, and in our tests on 44 magnetic insulators of 3d metals HSE06 missed the measured gap by 0.7 eV on average.", "The remaining notes are on the crystal's structure and ground state.", "Without a U, the gap in r²SCAN+rVV10 of a compound with moments on an open d shell can be several times too narrow.", "r²SCAN+rVV10 can choose the wrong magnetic order, or give one to a crystal that really has none."], "caution": "Some of these results are doubtful; see the notes after them.", "structure": {"cell": {"a": 7.087, "b": 11.071, "c": 6.623, "beta": 95.31}, "sites": [["K", "2a", 0, 0, 0], ["Tl", "2b", 0, 0.6651, 0.5], ["Ag", "2b", 0, 0.3176, 0.5], ["Cl", "4c", 0.1237, 0.48, 0.7292], ["Cl", "4c", 0.1803, 0.8001, 0.7527], ["Cl", "4c", 0.1881, 0.1645, 0.7015]], "relaxed_in": "r²SCAN+rVV10", "starting_structure": "a calculated one from the Alexandria database"}, "values": {"refractive_index_at_long_wavelengths": 1.92, "electronic_permittivity": 3.68, "refractive_index_at_589_nm": 2.01, "refractive_index_at_589_nm_by_polarisation": {"at 32° from a": 1.66, "at 38° from c": 2.09, "along b": 2.24}, "birefringence_at_long_wavelengths": 0.251, "birefringence_at_589_nm": 0.58, "abbe_number": null, "onset_of_direct_absorption_at_1_per_μm_eV": 1.73, "onset_above_band_gap_eV": 0.09, "onset_of_direct_absorption_at_10_per_μm_eV": 2.71, "direct_absorption_at_589_nm_per_μm": 2.3, "efficiency_of_an_ideal_solar_cell_0.5_μm_thick_by_direct_absorption_percent": 16.7}, "ground_state": {"method": "r²SCAN+rVV10", "program": "dft", "energy_above_hull_meV_per_atom": 34, "magnetic_order": "antiferromagnetic", "kind_of_order_is_decided_in_this_method": false}, "notes_on_the_results": {"notes": ["Every transition is moved up by 0.98 eV, which makes the least direct gap 1.73 eV, as in HSE06. The band gap in HSE06 is 1.64 eV, and without phonons nothing is absorbed between the two.", "The transition across r²SCAN+rVV10's least direct gap is forbidden or nearly so: its Kane energy 2|p|²/m is under 0.01 eV. No transition at that point up to 3.0 eV higher has a mean Kane energy of 1 eV.", "Up to 9 eV, the mean ε₂, smoothed by 0.1 eV, has 5 peaks, of which the lowest in energy and the most prominent are 0.32 at 2.1 eV, 2.6 at 3.8 eV, 2.0 at 4.3 eV and 2.7 at 5.7 eV.", "Light of 589 nm lies above the direct gap, so the index there is the real part of a complex one, which we haven't tested and which can change fast with the wavelength. The mean index rises by 0.4184 from 656 to 486 nm, for an Abbe number of 2.4, which doesn't count, since the crystal absorbs at or near those wavelengths.", "Sunlight (AM1.5G) offers 24.4 mA/cm² above the band gap of 1.64 eV, of which a film 500 nm thick on a mirror, with no reflection at its front, absorbs 13.7 by direct transitions. With only the radiative loss of a perfect absorber with that gap, a film's efficiency would be 16.7%. That is as uncertain as the absorption near the edge.", "The shift exceeds the gap that it corrects, so the strength of the absorption near the edge is uncertain. Where that absorption is strong, the index is uncertain too, even at long wavelengths. In a magnet one shift for all transitions is crude, and those within an ion's own shell, which colour many such crystals, are missing. If p, d or f levels of Tl form a band edge, spin–orbit coupling mixes them, which can brighten a weak or forbidden transition, though not one that parity forbids.", "The remaining notes are on the crystal's structure and ground state.", "The magnetic order is undecided, since the lowest states are too close to rank with confidence.", "The gap depends on the order: in r²SCAN+rVV10 and on the same k-points, another state, with a net moment of 1.0 μB per formula unit, has a gap that is 0.11 eV narrower."]}, "run_times": {"this_property": ["HSE06 single point with band energies (18 atoms, 20 k-points, bands at 9 k-points, spin-polarised): 1.9 min on 16 vCPUs (Intel Xeon).", "r²SCAN+rVV10 single point with independent-particle optics (18 atoms, 90 k-points, 45-point k-mesh for the optics, 175 bands, k·p interpolation between the k-points, spin-polarised): 2.3 min on 16 vCPUs (Intel Xeon).", "r²SCAN+rVV10 single point with independent-particle optics (18 atoms, 90 k-points, 1 k-point for the optics, 29 empty bands, spin-polarised): 90 s on 16 vCPUs (Intel Xeon).", "Together these used 90 vCPU-minutes."]}}